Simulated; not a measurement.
{"formula": "C12H18N2Zn", "space_group": "P-1", "property": "orbital make-up of the electronic states", "method": {"name": "r²SCAN+rVV10, with Löwdin's projections of the states", "program": "our DFT code", "known_error": "In our tests on 61 crystals, our DFT code and VASP agreed within 0.05 eV on a centre and 1 point on a share nine times in ten, but another choice of orbitals often changes a share by 10 to 60% of itself, and typically moves a centre by 0.1 eV, or by 0.3 for an early metal's d and 0.7 for a metal's p."}, "notes": ["Our DFT code projects the states on free atoms' orbitals, made orthogonal by Löwdin's method, and our own script averages over energy, so counts and shares are approximate.", "A shell's centre is the mean energy of the middle 80% of its filled states, over all its element's atoms, and its marks are the means around their 10% and 90% points. Its count includes its share of the bonds, so a formally empty shell has one too.", "What a shell has below the lowest energy that is counted, as in the 2s bands of N, O and F, is left out, so its count can be short.", "In our tests against measurement (in arXiv:1505.05245 and arXiv:2007.11150), r²SCAN put the d states of Zn and Cd 1.6 to 3.2 eV too high.", "Energies are from the valence-band top, and states are counted down to −12 eV, or −17 for Zn 3d. A shell may have gaps between its marks, so its centre is a mean and needn't be a level. Weight in a distant band can pull a mark far out, and the centre too.", "The shares of the highest filled and the lowest empty state are means over any states that are degenerate with them. Those within 0.3 eV can differ, since a flatter band nearby can outweigh that state.", "The rest of the states lies in shells that aren't named, such as most elements' outer s, or in no orbital, as between the atoms. Most metals' empty p shells aren't projected on, so their neighbours' counts and shares take in part of that weight.", "The remaining notes are on the crystal's structure and ground state.", "In a crystal of molecules, the gap in r²SCAN+rVV10 was typically 35 to 45% narrower than by G₀W₀ in our tests."], "structure": {"cell": {"a": 8.236, "b": 8.63, "c": 9.144, "alpha": 105.19, "beta": 103.45, "gamma": 105.27}, "sites": [["N", "2i", 0.1829, 0.0558, 0.3198], ["N", "2i", 0.1886, 0.9971, 0.5996], ["H", "2i", 0.0067, 0.5915, 0.8162], ["H", "2i", 0.0861, 0.1232, 0.1187], ["H", "2i", 0.1007, 0.5928, 0.1462], ["H", "2i", 0.0796, 0.4059, 0.503], ["H", "2i", 0.1572, 0.5867, 0.3436], ["H", "2i", 0.1468, 0.8986, 0.7834], ["H", "2i", 0.2, 0.389, 0.9849], ["H", "2i", 0.2232, -0.0018, 0.0968], ["H", "2i", 0.2156, 0.5935, 0.6676], ["H", "2i", 0.3002, 0.578, 0.9504], ["H", "2i", 0.2937, 0.4215, 0.6145], ["H", "2i", 0.3299, 0.3789, 0.2723], ["H", "2i", 0.358, 0.3948, 0.883], ["H", "2i", 0.3825, 0.7629, 0.2513], ["H", "2i", 0.449, 0.2748, 0.1697], ["H", "2i", 0.4253, 0.8002, 0.6026], ["H", "2i", 0.4955, 0.0865, 0.9452], ["H", "2i", 0.4639, 0.6206, 0.4934], ["Zn", "2i", 0.0073, 0.8723, 0.3605], ["C", "2i", 0.047, 0.5501, 0.2332], ["C", "2i", 0.099, 0.3795, 0.738], ["C", "2i", 0.1753, 0.4526, 0.6237], ["C", "2i", 0.2051, 0.1038, 0.1813], ["C", "2i", 0.2469, 0.437, 0.8972], ["C", "2i", 0.2412, 0.9782, 0.7452], ["C", "2i", 0.3281, 0.137, 0.4419], ["C", "2i", 0.3398, 0.1047, 0.5879], ["C", "2i", 0.3708, 0.2666, 0.2502], ["C", "2i", 0.4205, 0.0737, 0.8264], ["C", "2i", 0.4719, 0.2563, 0.4092], ["C", "2i", 0.4838, 0.1543, 0.7258]], "relaxed_in": "r²SCAN+rVV10", "starting_structure": "a measured one from the Crystallography Open Database"}, "values": {"filled_shells": {"N 2p": {"electrons_per_atom": 3.7, "centre_eV": -4.78, "lower_mark_eV": -9.0, "upper_mark_eV": -1.4}, "H 1s": {"electrons_per_atom": 0.7, "centre_eV": -5.36, "lower_mark_eV": -9.3, "upper_mark_eV": -2.7}, "Zn 3d": {"electrons_per_atom": 9.9, "centre_eV": -5.5, "lower_mark_eV": -6.3, "upper_mark_eV": -4.2}, "C 2p": {"electrons_per_atom": 2.9, "centre_eV": -5.04, "lower_mark_eV": -9.0, "upper_mark_eV": -1.7}}, "shares_within_0.3_eV_of_the_valence_band_top_percent": {"C 2p": 56, "H 1s": 16, "N 2p": 7, "Zn 3d": 3, "the rest": 18}, "shares_within_0.3_eV_of_the_conduction_band_bottom_percent": {"C 2p": 58, "N 2p": 30, "H 1s": 6, "the rest": 6}, "shares_of_the_highest_filled_state_percent": {"C 2p": 58, "H 1s": 15, "N 2p": 8, "Zn 3d": 3, "the rest": 16}, "shares_of_the_lowest_empty_state_percent": {"C 2p": 57, "N 2p": 31, "H 1s": 6, "the rest": 6}}, "ground_state": {"method": "r²SCAN+rVV10", "program": "our DFT code", "energy_above_hull_meV_per_atom": 135, "magnetic_order": "none"}, "notes_on_the_results": {"notes": ["The remaining notes are on the crystal's structure and ground state.", "Its volume ends 5% smaller than in the measured structure from which it began. The calculation leaves out thermal and zero-point expansion."]}, "run_times": {"this_property": ["Our DFT code, r²SCAN+rVV10 single point with density of states (66 atoms, 48 k-points, 392-point k-mesh for the density of states): 93 s on 16 vCPUs (AMD EPYC)."]}}